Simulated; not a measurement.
{"formula": "TiMnFe", "space_group": "Imma", "property": "magnetic ground state among collinear orders", "method": {"name": "r²SCAN", "program": "dft", "known_error": "On metals of V to Ni other than oxides and halides in our tests, it told rightly whether a magnet has a net moment or is an antiferromagnet in 82 of 96, made strong magnets' net moments 14% too large on average, and gave moments to 13 of 22 that have no magnetic order. Its competing phases and elements may have used any of our builds. Put on one zero, their energies agreed within 0.13 meV per atom in nine of ten, but about one magnetic run in fifty ended in another state."}, "notes": ["The moments are spins alone, and a site's is that within a sphere whose radius is about 0.4 of its atom's shortest bond.", "The polarisation is averaged over about 0.1 eV.", "Moments that are too large can reverse the polarisation's sign, as they do in iron.", "r²SCAN puts the magnetic metals Cr, Fe and Co too low in energy beside many of their compounds, so one that has been made can seem unstable, most of all where that element is among its competing phases.", "In our tests r²SCAN made most magnetic metals' net moments too large, a few by over half. A weak moment can be several times too large, and even a large one may not be real."], "caution": "Some of these results are doubtful; see the notes after them.", "structure": {"cell": {"a": 4.967, "b": 4.763, "c": 6.823}, "sites": [["Ti", "4e", 0, 0.25, 0.6257], ["Mn", "4c", 0.25, 0.25, 0.25], ["Fe", "4a", 0, 0, 0]], "relaxed_in": "r²SCAN", "starting_structure": "a calculated one from the Alexandria database"}, "values": {"magnetic_order": "ferrimagnetic", "kind_of_order_is_decided_in_this_method": true, "net_moment_μB_per_formula_unit": 3.19, "magnetisation_T": 0.92, "site_moments_μB": {"Ti": -1.11, "Mn": 2.6, "Fe": 2.15}, "spin_polarisation_at_fermi_level_percent": 62, "list_of_orders": [{"order": "the ground state's order (spins opposed in none of the Fe–Fe pairs at 2.38 Å, none of the Fe–Mn pairs at 2.42 Å, all of the Mn–Ti pairs at 2.82 Å and all at 2.85 Å)", "energy_meV_per_magnetic_atom": 0}, {"order": "spins opposed in none of the Fe–Fe pairs at 2.38 Å, half of the Fe–Mn pairs at 2.42 Å, half of the Mn–Ti pairs at 2.82 Å and half at 2.85 Å (0.5 μB on Ti)", "energy_meV_per_magnetic_atom": 148}, {"order": "spins opposed in none of the Fe–Fe pairs at 2.38 Å and half of the Fe–Mn pairs at 2.42 Å (no moment on Ti)", "energy_meV_per_magnetic_atom": 163}, {"order": "spins opposed in all of the Fe–Fe pairs at 2.38 Å, half of the Fe–Mn pairs at 2.42 Å, all of the Mn–Ti pairs at 2.82 Å and all at 2.85 Å (0.8 μB on Ti)", "energy_meV_per_magnetic_atom": 207}, {"order": "Fe opposed to Mn (spins opposed in none of the Fe–Fe pairs at 2.38 Å, all of the Fe–Mn pairs at 2.42 Å, all of the Mn–Ti pairs at 2.82 Å and all at 2.85 Å) (0.4 μB on Ti and 1.7 μB on Fe)", "energy_meV_per_magnetic_atom": 235}]}, "ground_state": {"method": "r²SCAN", "program": "dft", "energy_above_hull_meV_per_atom": 23}, "notes_on_the_results": {"notes": ["By their coarse meshes of k-points, the list's energies can be several meV off.", "This is the lowest state found from 23 collinear starts. The list's distances and energies, per Mn or Fe atom, are from rougher runs with fewer k-points, on the structure relaxed from parallel spins. Some spins of a parallel start turned over by themselves, so there is no relaxed parallel state to compare with. The list leaves out further states, from +220 up."]}}